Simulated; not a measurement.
{"formula": "RuBr4", "space_group": "Cmmm", "property": "effective masses", "method": {"name": "r²SCAN+rVV10 without spin–orbit coupling or phonons, as the bare bands' conductivity masses, averaged over each edge's carriers at 300 K", "program": "The DFT code and BoltzTraP2 26.3.1"}, "notes": ["A carrier's mass is the harmonic mean over directions.", "The distance to the next band is the least at one k-point, among the states within 0.1 eV of the edge.", "The moments are held in their order, which a real crystal may have lost at 300 K. Another order, even of nearly the same energy, can halve or double a heavy mass.", "The magnetic cell is 4 times as large as the crystal's primitive cell. That folds the bands, so the next band can be the same one, brought from another wavevector.", "The remaining notes are on the crystal's structure and ground state.", "Without a U, the gap in r²SCAN+rVV10 of a compound with moments on an open d shell can be several times too narrow.", "r²SCAN+rVV10 can choose the wrong magnetic order, or give one to a crystal that really has none."], "caution": "Some of these results are doubtful; see the notes after them.", "structure": {"cell": {"a": 8.333, "b": 8.822, "c": 3.721}, "sites": [["Ru", "2a", 0, 0, 0], ["Br", "4g", 0.2894, 0, 0], ["Br", "4j", 0, 0.1928, 0.5]], "relaxed_in": "r²SCAN+rVV10", "starting_structure": "a calculated one, made by putting other elements into a structure from the Materials Project or the Crystallography Open Database and relaxing it with the learned potential PET-OMat"}, "values": {"electron_mass_mₑ": 5.8, "electron_masses_by_direction_mₑ": {"along a": 2.9, "along c": 8.8, "along b": 15}, "electron_density_of_states_mass_mₑ": 8.9, "effective_density_of_conduction_states_at_300_K_per_cm3": 6.7e+20, "distance_to_the_next_conduction_band_of_its_spin_eV": 0.0, "hole_mass_mₑ": 3.6, "hole_masses_by_direction_mₑ": {"along c": 2.4, "along a": 3.1, "along b": 9.5}, "hole_density_of_states_mass_mₑ": 7.9, "effective_density_of_valence_states_at_300_K_per_cm3": 5.6e+20, "distance_to_the_next_valence_band_of_its_spin_eV": 0.0}, "ground_state": {"method": "r²SCAN+rVV10", "program": "dft", "energy_above_hull_meV_per_atom": 0, "magnetic_order": "antiferromagnetic"}, "notes_on_the_results": {"notes": ["The gap of these bands, 0.76 eV, is well under HSE06's, 1.48, so their edges may be other states than the real ones, or have other shapes.", "The remaining notes are on the crystal's structure and ground state.", "In its magnetic order, a distortion shifts atoms by up to 0.01 Å, which is averaged out in the structure that is given.", "The ground state leaves out spin–orbit coupling, which is strong on Ru, and can change or remove the moments, and with them the order and any gap."], "on_the_method": {"known_error": "We have no test on magnets or on bands as narrow as its electrons' and holes', whose masses depend strongly on the functional, and whose real carriers often hop as small polarons."}}, "run_times": {"this_property": ["r²SCAN+rVV10 single point with band energies, 6 runs (20 atoms, 72 k-points, spin-polarised): from 22 s (bands at 27 k-points) to 3.6 min (bands at 320 k-points) on 16 vCPUs, summing to 8.0 min.", "BoltzTraP2, band interpolation and Boltzmann transport (20 atoms, 26 bands, 536 irreducible k-points): 19 s on 4 vCPUs (AMD EPYC).", "Together these used 2.1 vCPU-hours."]}}